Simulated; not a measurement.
{"formula": "Y4MnS7", "space_group": "Cm", "property": "magnetic ground state among collinear orders", "method": {"name": "r²SCAN", "program": "dft", "known_error": "On insulators without a U in our tests, it told rightly whether a magnet has a net moment or is an antiferromagnet in 124 of 135, missed measured ordered moments by 0.4 μB on average, and gave an order to 9 of 22 that really have none. Its competing phases and elements may have used one too. Put on one zero, their energies agreed within 0.13 meV per atom in nine of ten, but about one magnetic run in fifty ended in another state."}, "notes": ["The moments are spins alone, and a site's is that within a sphere whose radius is about 0.4 of its atom's shortest bond."], "caution": "Some of these results are doubtful; see the notes after them.", "structure": {"cell": {"a": 12.553, "b": 3.806, "c": 11.473, "beta": 105.22}, "sites": [["Y", "2a", 0, 0, 0], ["Y", "2a", 0.1179, 0, 0.4387], ["Y", "2a", 0.3073, 0, 0.2023], ["Y", "2a", 0.6929, 0, 0.7967], ["Mn", "2a", 0.8893, 0, 0.5846], ["S", "2a", 0.0368, 0, 0.7822], ["S", "2a", 0.2724, 0, 0.6525], ["S", "2a", 0.3393, 0, 0.9534], ["S", "2a", 0.5041, 0, 0.5167], ["S", "2a", 0.6602, 0, 0.0578], ["S", "2a", 0.7483, 0, 0.3667], ["S", "2a", 0.9642, 0, 0.2216]], "relaxed_in": "r²SCAN", "starting_structure": "a calculated one from the Materials Project"}, "values": {"magnetic_order": "antiferromagnetic", "kind_of_order_is_decided_in_this_method": true, "net_moment_μB_per_formula_unit": 0.0, "site_moments_μB": {"Mn": [4.35, -4.35]}, "list_of_orders": [{"order": "the ground state's order (spins opposed in all of the Mn–Mn pairs at 3.81 Å, half at 6.56 Å and none at 11.47 Å)", "energy_meV_per_magnetic_atom": -7.9}, {"order": "spins opposed in all of the Mn–Mn pairs at 3.81 Å, half at 6.56 Å and all at 11.47 Å", "energy_meV_per_magnetic_atom": -7.8}, {"order": "spins opposed in none of the Mn–Mn pairs at 3.81 Å, all at 6.56 Å and none at 11.47 Å", "energy_meV_per_magnetic_atom": -2.0}, {"order": "spins opposed in none of the Mn–Mn pairs at 3.81 Å, all at 6.56 Å and all at 11.47 Å", "energy_meV_per_magnetic_atom": -2.0}, {"order": "parallel spins", "energy_meV_per_magnetic_atom": 0}]}, "ground_state": {"method": "r²SCAN", "program": "dft", "energy_above_hull_meV_per_atom": 34}, "notes_on_the_results": {"notes": ["By their coarse meshes of k-points, the list's energies can be several meV off.", "Spins are opposed in all of the Mn–Mn pairs at 3.81 Å. The spins form alternating (110) layers, 3.6 Å apart.", "This is the lowest state found from six collinear starts. The list's distances and energies, per Mn, are from rougher runs with fewer k-points, on the structure relaxed from parallel spins. With the full k-points, and relaxed only where that promised a gain, this state lies 7.9 meV per Mn below parallel spins. Relaxing this order promised next to no gain, so its structure is the one to which the parallel start relaxed. The list leaves out further states, from −0.1 up.", "Without a U, the gap in r²SCAN of a compound with moments on an open d shell can be several times too narrow."]}}